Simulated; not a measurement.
{"series": "Wet etching of In(OH)₂(H₂O)–AsH₂, with 4 further water molecules", "what_changes": "the etchant", "about": "These values are gathered from the members' own records, and the series may have further members that aren't given here. A pair of members is compared in the methods that have both. The methods disagree on it if two put it in opposite orders, each by more than any stated margin, and it's otherwise too close to tell if one is within that margin. Signs are counted likewise. A percentage is null where the mean size is within the margin. Agreement between methods doesn't show that they're right.", "quantities": [{"quantity": "the free-energy barrier at 25 °C, in kJ/mol, as the largest rise from the separate reactants, their complex or an intermediate", "methods_and_checks": ["Each cluster is a free molecule, whose name gives the bond that breaks after a dash, or as atoms 1 and 2 of its SMILES, and one step's rate isn't a film's etch rate. The functionals' values are def2-TZVPD single points by PySCF 2.15.1, in SMD water unless another continuum is named, on B3LYP-D4's structures, which a learned potential proposed, and with B3LYP-D4's vibrations. Any CCSD(T) is Psi4 1.11's DLPNO, with MP2's correction to the basis limit and ωB97M-V's solvation. The separate reactants are the cluster alone, and the etchant with its waters, each at 1 mol/L but for water, which is pure. Every method's barrier is along the path whose top is the lowest found by ωB97M-V, though it may start from a minimum beside that path, and every method's highest free energy is on that same path, which needn't be the lowest by the other methods. These calculations missed their check against measurements. ωB97M-V's barriers are 13 kJ/mol (17%) off on average for molecules in water, and order 49 of 53 clearly different pairs rightly, but its differences are about as far off as the measured ones are large. Against films' etch rates it's 27 kJ/mol (30%) off for Si, Ge and their compounds, and 44 (54%) too low for metals' oxides. It orders only 24 of 35 clear pairs of films rightly, and wrongly makes nitride faster than silica in dilute HF, and Ge slower than Si in H₂O₂.", "A metal starts with at most four neighbours here, fewer than it has in many solids, and so may react far more easily than its film. Its levels include its uptake of water, which is taken to be fast, so they aren't like for like with a nonmetal's. It can take up only the case's own few waters, which it shares with any second metal, so it may still have too few.", {"for": ["OH⁻", "H₃O⁺ (hydrolysis)"], "about": "Water's own path also runs in such a bath, so a barrier above water's doesn't mean that this etchant slows the step."}, {"for": ["H₂O₂, as an oxidant"], "about": "In our oxidations by peroxides, ωB97M-V is on average 14 kJ/mol (about 12% of the barrier) above CCSD(T) at 100 highest saddles whose O–O is over 1.7 Å, by up to 49, but on average level with it at 292 shorter ones. So a barrier with a long O–O is probably too high, and its choice between two mechanisms with unlike O–O lengths is unreliable."}, {"for": ["H₂O₂, as an oxidant"], "about": "The products' complex is the lowest oxidised form that was found, which may lie further steps beyond the last saddle."}], "members": [{"member": "water", "note": "Hydrolysis.", "ωB97M-V": 101.3, "PBE0-D3(BJ)": 92.8, "r²SCAN-D4": 90.6, "LC-ωPBE-D3(BJ)": 83.4, "ωB97M-V in C-PCM": 119.4}, {"member": "OH⁻", "note": "Hydrolysis.", "ωB97M-V": 109.1, "PBE0-D3(BJ)": 114.2, "r²SCAN-D4": 102.2, "LC-ωPBE-D3(BJ)": 105.1, "ωB97M-V in C-PCM": 108.6}, {"member": "H₃O⁺ (hydrolysis)", "note": "Hydrolysis.", "ωB97M-V": 95.8, "PBE0-D3(BJ)": 84.9, "r²SCAN-D4": 82.8, "LC-ωPBE-D3(BJ)": 74.4, "ωB97M-V in C-PCM": 113.0}, {"member": "HF", "note": "Binding first.", "ωB97M-V": 100.5, "PBE0-D3(BJ)": 98.9, "r²SCAN-D4": 88.1, "LC-ωPBE-D3(BJ)": 86.4, "ωB97M-V in C-PCM": 106.8}, {"member": "H₂O₂, as an oxidant", "note": "Oxidation in several steps. Its record lists a doubt.", "ωB97M-V": 123.7, "PBE0-D3(BJ)": 103.5, "r²SCAN-D4": 72.5, "LC-ωPBE-D3(BJ)": 139.8, "ωB97M-V in C-PCM": 133.0}], "agreement": {"margin": 4.0, "all methods": {"on_each_member's_sign": {"agree": 5, "disagree": 0}, "on_each_pair's_order": {"agree": 1, "disagree": 8, "too_close_to_tell": 1}}, "PBE0-D3(BJ) against ωB97M-V": {"on_each_member's_sign": {"agree": 5, "disagree": 0}, "on_each_pair's_order": {"agree": 8, "disagree": 1, "too_close_to_tell": 1}, "mean_difference": -7.22, "mean_absolute_difference_as_percent_of_the_mean_size": 8.7, "mean_absolute_difference_in_changes_between_members_as_percent_of_their_mean_size": 93.0}, "r²SCAN-D4 against ωB97M-V": {"on_each_member's_sign": {"agree": 5, "disagree": 0}, "on_each_pair's_order": {"agree": 5, "disagree": 4, "too_close_to_tell": 1}, "mean_difference": -18.8, "mean_absolute_difference_as_percent_of_the_mean_size": 17.8, "mean_absolute_difference_in_changes_between_members_as_percent_of_their_mean_size": 141.1}, "LC-ωPBE-D3(BJ) against ωB97M-V": {"on_each_member's_sign": {"agree": 5, "disagree": 0}, "on_each_pair's_order": {"agree": 9, "disagree": 0, "too_close_to_tell": 1}, "mean_difference": -8.26, "mean_absolute_difference_as_percent_of_the_mean_size": 13.9, "mean_absolute_difference_in_changes_between_members_as_percent_of_their_mean_size": 138.0}, "ωB97M-V in C-PCM against ωB97M-V": {"on_each_member's_sign": {"agree": 5, "disagree": 0}, "on_each_pair's_order": {"agree": 5, "disagree": 3, "too_close_to_tell": 2}, "mean_difference": 10.1, "mean_absolute_difference_as_percent_of_the_mean_size": 9.7, "mean_absolute_difference_in_changes_between_members_as_percent_of_their_mean_size": 74.7}}}, {"quantity": "the path's highest free energy above the separate reactants at 25 °C, in kJ/mol", "methods_and_checks": ["Each cluster is a free molecule, whose name gives the bond that breaks after a dash, or as atoms 1 and 2 of its SMILES, and one step's rate isn't a film's etch rate. The functionals' values are def2-TZVPD single points by PySCF 2.15.1, in SMD water unless another continuum is named, on B3LYP-D4's structures, which a learned potential proposed, and with B3LYP-D4's vibrations. Any CCSD(T) is Psi4 1.11's DLPNO, with MP2's correction to the basis limit and ωB97M-V's solvation. The separate reactants are the cluster alone, and the etchant with its waters, each at 1 mol/L but for water, which is pure. Every method's barrier is along the path whose top is the lowest found by ωB97M-V, though it may start from a minimum beside that path, and every method's highest free energy is on that same path, which needn't be the lowest by the other methods. These calculations missed their check against measurements. ωB97M-V's barriers are 13 kJ/mol (17%) off on average for molecules in water, and order 49 of 53 clearly different pairs rightly, but its differences are about as far off as the measured ones are large. Against films' etch rates it's 27 kJ/mol (30%) off for Si, Ge and their compounds, and 44 (54%) too low for metals' oxides. It orders only 24 of 35 clear pairs of films rightly, and wrongly makes nitride faster than silica in dilute HF, and Ge slower than Si in H₂O₂.", "A metal starts with at most four neighbours here, fewer than it has in many solids, and so may react far more easily than its film. Its levels include its uptake of water, which is taken to be fast, so they aren't like for like with a nonmetal's. It can take up only the case's own few waters, which it shares with any second metal, so it may still have too few.", {"for": ["OH⁻", "H₃O⁺ (hydrolysis)"], "about": "Water's own path also runs in such a bath, so a barrier above water's doesn't mean that this etchant slows the step."}, {"for": ["H₂O₂, as an oxidant"], "about": "In our oxidations by peroxides, ωB97M-V is on average 14 kJ/mol (about 12% of the barrier) above CCSD(T) at 100 highest saddles whose O–O is over 1.7 Å, by up to 49, but on average level with it at 292 shorter ones. So a barrier with a long O–O is probably too high, and its choice between two mechanisms with unlike O–O lengths is unreliable."}, {"for": ["H₂O₂, as an oxidant"], "about": "The products' complex is the lowest oxidised form that was found, which may lie further steps beyond the last saddle."}], "members": [{"member": "water", "ωB97M-V": 93.6, "PBE0-D3(BJ)": 74.5, "r²SCAN-D4": 70.1, "LC-ωPBE-D3(BJ)": 73.6, "ωB97M-V in C-PCM": 100.2}, {"member": "OH⁻", "ωB97M-V": 74.4, "PBE0-D3(BJ)": 74.0, "r²SCAN-D4": 60.8, "LC-ωPBE-D3(BJ)": 73.6, "ωB97M-V in C-PCM": 44.9}, {"member": "H₃O⁺ (hydrolysis)", "ωB97M-V": 47.6, "PBE0-D3(BJ)": 36.9, "r²SCAN-D4": 31.2, "LC-ωPBE-D3(BJ)": 31.9, "ωB97M-V in C-PCM": 48.0}, {"member": "HF", "ωB97M-V": 62.3, "PBE0-D3(BJ)": 55.8, "r²SCAN-D4": 42.8, "LC-ωPBE-D3(BJ)": 49.7, "ωB97M-V in C-PCM": 60.5}, {"member": "H₂O₂, as an oxidant", "ωB97M-V": 102.8, "PBE0-D3(BJ)": 78.7, "r²SCAN-D4": 39.0, "LC-ωPBE-D3(BJ)": 118.2, "ωB97M-V in C-PCM": 94.7}], "agreement": {"margin": 4.0, "all methods": {"on_each_member's_sign": {"agree": 5, "disagree": 0}, "on_each_pair's_order": {"agree": 4, "disagree": 3, "too_close_to_tell": 3}}, "PBE0-D3(BJ) against ωB97M-V": {"on_each_member's_sign": {"agree": 5, "disagree": 0}, "on_each_pair's_order": {"agree": 9, "disagree": 0, "too_close_to_tell": 1}, "mean_difference": -12.2, "mean_absolute_difference_as_percent_of_the_mean_size": 16.0, "mean_absolute_difference_in_changes_between_members_as_percent_of_their_mean_size": 42.3}, "r²SCAN-D4 against ωB97M-V": {"on_each_member's_sign": {"agree": 5, "disagree": 0}, "on_each_pair's_order": {"agree": 7, "disagree": 2, "too_close_to_tell": 1}, "mean_difference": -27.4, "mean_absolute_difference_as_percent_of_the_mean_size": 35.9, "mean_absolute_difference_in_changes_between_members_as_percent_of_their_mean_size": 75.9}, "LC-ωPBE-D3(BJ) against ωB97M-V": {"on_each_member's_sign": {"agree": 5, "disagree": 0}, "on_each_pair's_order": {"agree": 9, "disagree": 0, "too_close_to_tell": 1}, "mean_difference": -6.74, "mean_absolute_difference_as_percent_of_the_mean_size": 16.9, "mean_absolute_difference_in_changes_between_members_as_percent_of_their_mean_size": 60.5}, "ωB97M-V in C-PCM against ωB97M-V": {"on_each_member's_sign": {"agree": 5, "disagree": 0}, "on_each_pair's_order": {"agree": 7, "disagree": 2, "too_close_to_tell": 1}, "mean_difference": -6.48, "mean_absolute_difference_as_percent_of_the_mean_size": 12.2, "mean_absolute_difference_in_changes_between_members_as_percent_of_their_mean_size": 57.0}}}, {"quantity": "the free energy of the whole reaction with the neutral reagent, between separate molecules with no explicit water at 25 °C, in kJ/mol", "methods_and_checks": ["Each cluster is a free molecule, whose name gives the bond that breaks after a dash, or as atoms 1 and 2 of its SMILES, and one step's rate isn't a film's etch rate. The functionals' values are def2-TZVPD single points by PySCF 2.15.1, in SMD water unless another continuum is named, on B3LYP-D4's structures, which a learned potential proposed, and with B3LYP-D4's vibrations. Any CCSD(T) is Psi4 1.11's DLPNO, with MP2's correction to the basis limit and ωB97M-V's solvation. The separate reactants are the cluster alone, and the etchant with its waters, each at 1 mol/L but for water, which is pure.", "Against eight measured equilibria, ωB97M-V's net reactions are 28 kJ/mol (109%) too favourable for the four in which HF replaces a borate's OH, and 6 (47%) off on average for the rest.", {"for": ["HF"], "about": "Against the NBS tables (Wagman et al., J. Phys. Chem. Ref. Data 11, Suppl. 2, 1982), ωB97M-V in SMD hydrates a lone HF 14 kJ/mol (43%) too weakly, and a water 4 kJ/mol (16%) too strongly, which by itself makes the side with HF too high."}], "members": [{"member": "water", "ωB97M-V": 39.3, "PBE0-D3(BJ)": 50.1, "r²SCAN-D4": 41.3, "LC-ωPBE-D3(BJ)": 35.0, "CCSD(T)": 39.5, "ωB97M-V in C-PCM": 41.1}, {"member": "HF", "ωB97M-V": -2.2, "PBE0-D3(BJ)": 9.6, "r²SCAN-D4": -1.9, "LC-ωPBE-D3(BJ)": -8.7, "CCSD(T)": 0.4, "ωB97M-V in C-PCM": 1.5}, {"member": "H₂O₂, as an oxidant", "note": "The form of [OH][In]([OH])(<-[OH2])[O][AsH2] that is used has OH(As)(In) and OH(In) in place of the named form's O(As)(In) and OH₂(In), since none was found that is clearly lower by ωB97M-V.", "ωB97M-V": -264.9, "PBE0-D3(BJ)": -246.2, "r²SCAN-D4": -252.5, "LC-ωPBE-D3(BJ)": -268.7, "CCSD(T)": -273.3, "ωB97M-V in C-PCM": -247.3}], "agreement": {"margin": 4.0, "all methods": {"on_each_member's_sign": {"agree": 2, "disagree": 1}, "on_each_pair's_order": {"agree": 3, "disagree": 0}}, "PBE0-D3(BJ) against ωB97M-V": {"on_each_member's_sign": {"agree": 2, "disagree": 0, "too_close_to_tell": 1}, "on_each_pair's_order": {"agree": 3, "disagree": 0}, "mean_difference": 13.8, "mean_absolute_difference_as_percent_of_the_mean_size": 13.5, "mean_absolute_difference_in_changes_between_members_as_percent_of_their_mean_size": 2.6}, "r²SCAN-D4 against ωB97M-V": {"on_each_member's_sign": {"agree": 2, "disagree": 0, "too_close_to_tell": 1}, "on_each_pair's_order": {"agree": 3, "disagree": 0}, "mean_difference": 4.9, "mean_absolute_difference_as_percent_of_the_mean_size": 4.8, "mean_absolute_difference_in_changes_between_members_as_percent_of_their_mean_size": 4.0}, "LC-ωPBE-D3(BJ) against ωB97M-V": {"on_each_member's_sign": {"agree": 2, "disagree": 0, "too_close_to_tell": 1}, "on_each_pair's_order": {"agree": 3, "disagree": 0}, "mean_difference": -4.87, "mean_absolute_difference_as_percent_of_the_mean_size": 4.8, "mean_absolute_difference_in_changes_between_members_as_percent_of_their_mean_size": 0.9}, "CCSD(T) against ωB97M-V": {"on_each_member's_sign": {"agree": 2, "disagree": 0, "too_close_to_tell": 1}, "on_each_pair's_order": {"agree": 3, "disagree": 0}, "mean_difference": -1.87, "mean_absolute_difference_as_percent_of_the_mean_size": 3.7, "mean_absolute_difference_in_changes_between_members_as_percent_of_their_mean_size": 3.6}, "ωB97M-V in C-PCM against ωB97M-V": {"on_each_member's_sign": {"agree": 2, "disagree": 0, "too_close_to_tell": 1}, "on_each_pair's_order": {"agree": 3, "disagree": 0}, "mean_difference": 7.7, "mean_absolute_difference_as_percent_of_the_mean_size": 7.5, "mean_absolute_difference_in_changes_between_members_as_percent_of_their_mean_size": 5.2}}}]}